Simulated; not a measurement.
{"formula": "MgNiCo5O12", "space_group": "P1", "property": "Bader charges", "method": {"name": "r²SCAN+U+rVV10 (U = 2.4 eV on Ni and 2.3 eV on Co), with Bader's analysis of the density", "program": "our DFT code", "known_error": "In our tests on over 100 crystals, our DFT code's and VASP's mean charges of an element differed by 0.01 e in the median, and by about 0.3 e at most, in perchlorates, where our DFT code's match a calculation with all the electrons."}, "notes": ["Sites are numbered by element in the order of the structure's list, and are given only where an element's atoms differ by 0.05 e or more.", "A Bader charge is not an oxidation state: in a salt it's usually smaller, and in an alloy it also counts how the atoms share the space.", "Our own script averages the atoms' charges, and gives any maximum of the density on a bond between two like atoms of a non-metal or metalloid to those atoms.", "The remaining notes are on the crystal's structure and ground state.", "In our tests on oxides, the gap in r²SCAN with a U missed measured ones by 0.5 eV on average, and was about as often too wide as too narrow.", "r²SCAN+U+rVV10 can choose the wrong magnetic order, or give one to a crystal that really has none."], "caution": "The crystal's structure or ground state is in some doubt; see the notes after the results.", "values": {"mean_charges_e": {"Mg": 1.77, "Ni": 1.49, "Co": 1.61, "O": -0.94}, "charges_of_unlike_sites_e": {"Co1": 1.51, "Co2": 1.67, "Co3": 1.53, "Co4": 1.67, "Co5": 1.68, "O1": -1.07, "O2": -0.82, "O3": -1.04, "O4": -0.82, "O5": -1.08, "O6": -0.85, "O7": -1.04, "O8": -0.82, "O9": -0.85, "O10": -1.08, "O11": -0.82, "O12": -1.04}, "mean_basin_volumes_Å3": {"Mg": 4.8, "Ni": 6.7, "Co": 6.8, "O": 11.6}}, "structure": {"cell": {"a": 4.825, "b": 4.826, "c": 9.331, "alpha": 85.14, "beta": 80.11, "gamma": 60}, "sites": [["Mg", "1a", 0.0889, -0.1592, 0.0021], ["Ni", "1a", 0.1809, 0.8394, 0.7259], ["Co", "1a", 0.0018, 0.1722, 0.2628], ["Co", "1a", 0.3357, 0.5032, 0.2659], ["Co", "1a", 0.5101, 0.1728, 0.7386], ["Co", "1a", 0.6658, 0.8381, 0.2659], ["Co", "1a", 0.844, 0.5061, 0.7367], ["O", "1a", 0.0385, 0.5167, 0.1531], ["O", "1a", -0.0322, 0.8362, 0.3649], ["O", "1a", 0.1394, 0.1588, 0.8436], ["O", "1a", 0.2085, 0.4998, 0.6334], ["O", "1a", 0.3656, 0.8333, 0.1539], ["O", "1a", 0.305, 0.1706, 0.3638], ["O", "1a", 0.4608, 0.5231, 0.8434], ["O", "1a", 0.5546, 0.8357, 0.6334], ["O", "1a", 0.6312, 0.5076, 0.3638], ["O", "1a", 0.7107, 0.1606, 0.1539], ["O", "1a", 0.8726, 0.1817, 0.6331], ["O", "1a", 0.8252, 0.8373, 0.8434]], "relaxed_in": "r²SCAN+U+rVV10 (U = 2.4 eV on Ni and 2.3 eV on Co)", "starting_structure": "a calculated one from the Materials Project"}, "ground_state": {"method": "r²SCAN+U+rVV10", "program": "our DFT code", "energy_above_hull_meV_per_atom": 136, "magnetic_order": "antiferromagnetic"}, "notes_on_the_results": {"notes": ["The remaining notes are on the crystal's structure and ground state.", "The crystal's relaxation moved far from the starting structure.", "The crystal's structure is within 0.1 Å of space group Cm."]}, "run_times": {"this_property": ["Our DFT code, r²SCAN+U+rVV10 single point with Bader charges (38 atoms, 112 k-points, spin-polarised): 2.3 min on 16 vCPUs (AMD EPYC)."]}}